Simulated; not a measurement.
{"formula": "Ba6N3Br2Cl", "space_group": "P-3m1", "property": "effective masses", "method": {"name": "r²SCAN+rVV10 without spin–orbit coupling or phonons, as the bare bands' conductivity masses, averaged over each edge's carriers at 300 K", "program": "The DFT code and BoltzTraP2 26.3.1", "known_error": "In our tests against HSE06 with spin–orbit coupling, r²SCAN's mean masses were 8% off for the electrons of 12 semiconductors and 13% off for the holes of nine, which were mostly too light."}, "notes": ["A carrier's mass is the harmonic mean over directions.", "The distance to the next band is the least at one k-point, among the states within 0.1 eV of the edge.", "The remaining notes are on the crystal's structure and ground state.", "The gap in r²SCAN+rVV10 is typically 20 to 30% too narrow, by our tests."], "structure": {"cell": {"a": 4.098, "c": 23.329}, "sites": [["Ba", "2c", 0, 0, 0.2753], ["Ba", "2d", "1/3", "2/3", 0.0628], ["Ba", "2d", "1/3", "2/3", 0.599], ["N", "1a", 0, 0, 0], ["N", "2d", "1/3", "2/3", 0.3382], ["Br", "2d", "1/3", "2/3", 0.831], ["Cl", "1b", 0, 0, 0.5]], "relaxed_in": "r²SCAN+rVV10", "starting_structure": "a calculated one from the Materials Project"}, "values": {"electron_mass_mₑ": 0.6, "electron_masses_by_direction_mₑ": {"in the ab plane": 0.54, "along c": 0.77}, "electron_density_of_states_mass_mₑ": 1.4, "effective_density_of_conduction_states_at_300_K_per_cm3": 4e+19, "conduction_bottom_at": "M", "distance_to_the_next_conduction_band_eV": 0.05, "hole_mass_mₑ": 2.2, "hole_masses_by_direction_mₑ": {"in the ab plane": 1.9, "along c": 3.7}, "hole_density_of_states_mass_mₑ": 5.0, "effective_density_of_valence_states_at_300_K_per_cm3": 2.8e+20, "valence_top_at": "M", "distance_to_the_next_valence_band_eV": 0.01}, "ground_state": {"method": "r²SCAN+rVV10", "program": "dft", "energy_above_hull_meV_per_atom": 5, "magnetic_order": "none"}, "run_times": {"this_property": ["r²SCAN+rVV10 single point with band energies (12 atoms, 36 k-points, bands at 28 k-points): 13 s on 4 vCPUs (AMD EPYC).", "r²SCAN+rVV10 single point with band energies, 5 runs (12 atoms, 36 k-points): from 6 s (bands at 53 k-points) to 29 s (bands at 320 k-points) on 16 vCPUs (AMD EPYC), summing to 67 s.", "BoltzTraP2, band interpolation and Boltzmann transport (12 atoms, 12 bands, 315 irreducible k-points): 29 s on 4 vCPUs (AMD EPYC).", "Together these used 21 vCPU-minutes."]}}